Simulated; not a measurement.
{"formula": "YNi4Zn8", "space_group": "I4/mmm", "property": "relaxed structure and formation energy", "method": {"name": "r²SCAN", "program": "dft", "known_error": "On alloys and other crystals with few anions or none in our tests, it missed measured formation enthalpies by 0.05 eV per atom and volumes by 1.5% on average. Its competing phases and elements may have used any of our builds. Put on one zero, their energies agreed within 0.13 meV per atom in nine of ten, but about one magnetic run in fifty ended in another state."}, "notes": ["A learned potential took the relaxation's first steps, and DFT finished it. No distortion of lower symmetry was looked for, except any that an order of spins or orbitals brings, so the crystal may be unstable against one.", "The hull is built from a list of measured and predicted phases of these elements, in the same method. Most of those were relaxed by a learned potential and then loosely by DFT, which in a few left the potential's cell as it was.", "In our tests the cohesive energies of 22 transition metals missed by 0.4 eV per atom on average, and a compound carries its elements' errors in proportion.", "The states at the Fermi level are averaged over about 0.1 eV.", "A label such as Zn1 counts that element's sites, in the structure's order.", "The formation energy is relative to hcp Y (ferromagnetic in r²SCAN, unlike the real metal; the moments lower that metal by about 40 meV per Y atom), ferromagnetic fcc Ni and hcp Zn.", "Our list of phases has no other structure of this formula, so none was compared."], "structure": {"cell": {"a": 8.459, "c": 4.984}, "sites": [["Y", "2a", 0, 0, 0], ["Ni", "8f", 0.25, 0.25, 0.25], ["Zn", "8i", 0.3435, 0, 0], ["Zn", "8j", 0.2758, 0.5, 0]], "relaxed_in": "r²SCAN", "before_relaxation": {"source": "a calculated one from the Open Quantum Materials Database", "space_group": "I4/mmm", "cell": {"a": 8.544, "c": 5.047}, "sites": [["Y", "2a", 0, 0, 0], ["Ni", "8f", 0.25, 0.25, 0.25], ["Zn", "8i", 0.3419, 0, 0], ["Zn", "8j", 0.2772, 0.5, 0]]}}, "values": {"formation_energy_eV_per_atom": -0.309, "energy_above_hull_meV_per_atom": 15, "cohesive_energy_eV_per_atom": 2.96, "band_gap_eV": 0.0, "states_at_fermi_level_per_eV_per_atom": 0.5, "unenhanced_sommerfeld_coefficient_mJ_per_K2_per_mol_of_atoms": 1.19, "density_g_per_cm3": 7.89, "volume_Å3_per_atom": 13.72, "magnetic_order": "none", "dimensions_of_bonding": 3, "is_polar": false, "nearest_neighbours_Å": {"Ni–Zn": 2.46, "Y–Zn": 2.91}, "neighbours": {"Y": "12 Zn (4 at 2.91 and 8 at 3.13 Å) and 8 Ni at 3.24 Å", "Ni": "8 Zn (4 at 2.46 and 4 at 2.58 Å), 2 Ni at 2.49 Å and 2 Y at 3.24 Å [icosahedron]", "Zn1": "4 Ni at 2.58 Å, 9 Zn (5 at 2.65 to 2.69 and 4 at 3.12 Å) and 1 Y at 2.91 Å", "Zn2": "4 Ni at 2.46 Å, 6 Zn (4 at 2.68 and 2 at 2.69 Å) and 2 Y at 3.13 Å [distorted icosahedron]"}, "lowest_mixture_of_other_formulas": [{"formula": "Y2Ni3Zn14", "space_group": "R-3m", "share_of_atoms": 0.487, "formation_energy_eV_per_atom": -0.35, "structure_is_from": "our own calculations"}, {"formula": "NiZn", "space_group": "P4/mmm", "share_of_atoms": 0.359, "formation_energy_eV_per_atom": -0.254, "structure_is_from": "the Materials Project"}, {"formula": "YNi2Zn3", "space_group": "P6/mmm", "share_of_atoms": 0.154, "formation_energy_eV_per_atom": -0.407, "structure_is_by_analogy": true}], "energy_above_that_mixture_meV_per_atom": 15}, "notes_on_the_results": {"notes": ["The relaxed crystal is itself among the listed phases, one from OQMD.", "No lower state came from starting with parallel or opposed spins."]}, "run_times": {"relaxation_and_ground_state": ["The learned potential PET-OMat, first guess at the structure, which DFT may not use (13 atoms): 13 s on 4 vCPUs (Intel Xeon).", "r²SCAN single point, 10 runs: from 7 s (13 atoms, 180 k-points, light settings) to 49 s (13 atoms, 180 k-points, spin-polarised, light settings) on 4 vCPUs, summing to 3.7 min.", "r²SCAN single point, 2 runs (26 atoms, spin-polarised, light settings): 18 s (90 k-points) and 52 s (128 k-points) on 16 vCPUs (AMD EPYC).", "r²SCAN relaxation (13 atoms, 256 k-points, 5 steps): 5 s on 16 vCPUs (Intel Xeon 6975P-C).", "r²SCAN single point with band energies (13 atoms, 256 k-points, bands at 140 k-points): 30 s on 4 vCPUs (Intel Xeon 6975P-C).", "Together these used 38 vCPU-minutes."]}}